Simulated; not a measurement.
{"formula": "Sr2Rh3CuAs4", "space_group": "P-4m2", "property": "relaxed structure and formation energy", "method": {"name": "r²SCAN", "program": "dft", "known_error": "On compounds other than oxides and halides in our tests, it missed measured formation enthalpies by 0.06 eV per atom and volumes by 1.6% on average. Its competing phases and elements may have used any of our builds. Put on one zero, their energies agreed within 0.13 meV per atom in nine of ten, but about one magnetic run in fifty ended in another state."}, "notes": ["A learned potential took the relaxation's first steps, and DFT finished it. No distortion of lower symmetry was looked for, except any that an order of spins or orbitals brings, so the crystal may be unstable against one.", "The hull is built from a list of measured and predicted phases of these elements, in the same method. Most of those were relaxed by a learned potential and then loosely by DFT, which in a few left the potential's cell as it was.", "In our tests the cohesive energies of 22 transition metals missed by 0.4 eV per atom on average, and a compound carries its elements' errors in proportion.", "The states at the Fermi level are averaged over about 0.1 eV.", "A label such as Rh1 counts that element's sites, in the structure's order.", "The formation energy is relative to fcc Sr (ferromagnetic in r²SCAN, unlike the real metal; the moments lower that metal by about 8 meV per Sr atom), fcc Rh, fcc Cu and black As (not its usual form).", "Our list of phases has no other structure of this formula, so none was compared."], "values": {"formation_energy_eV_per_atom": -0.762, "energy_above_hull_meV_per_atom": 77, "cohesive_energy_eV_per_atom": 4.29, "band_gap_eV": 0.0, "states_at_fermi_level_per_eV_per_atom": 0.54, "unenhanced_sommerfeld_coefficient_mJ_per_K2_per_mol_of_atoms": 1.27, "density_g_per_cm3": 7.46, "volume_Å3_per_atom": 18.87, "magnetic_order": "none", "dimensions_of_bonding": 3, "is_polar": false, "nearest_neighbours_Å": {"Rh–As": 2.46, "Cu–As": 2.53, "Sr–As": 3.28}, "neighbours": {"Sr": "8 As (4 at 3.28 and 4 at 3.33 Å), 6 Rh (2 at 3.30 and 4 at 3.37 Å) and 2 Cu at 3.30 Å [1 more As at 3.74 Å]", "Rh1": "4 As at 2.53 Å and 4 Cu at 3.10 Å [RhAs₄ tetrahedron, angles 104 to 120°]", "Rh2": "5 As (4 at 2.46 and 1 at 2.52 Å) [distorted RhAs₅ square pyramid]", "Cu": "4 As at 2.53 Å and 4 Rh at 3.10 Å [CuAs₄ tetrahedron, angles 104 to 120°]", "As1 and As2": "4 Rh at 2.46 Å and 4 Sr at 3.28 Å", "As3": "3 Rh (1 at 2.52 and 2 at 2.53 Å), 2 Cu at 2.53 Å and 4 Sr at 3.33 Å"}, "shortest_distances_of_other_pairs_Å": {"Rh–Rh": 3.83}, "lowest_mixture_of_other_formulas": [{"formula": "SrRh2As2", "space_group": "I4/mmm", "share_of_atoms": 0.333, "formation_energy_eV_per_atom": -0.89, "structure_is_from": "the Materials Project"}, {"formula": "SrCuAs", "space_group": "P6_3/mmc", "share_of_atoms": 0.3, "formation_energy_eV_per_atom": -0.944, "structure_is_from": "the Materials Project"}, {"formula": "SrRh4As3", "space_group": "P4/mmm", "share_of_atoms": 0.267, "formation_energy_eV_per_atom": -0.758, "structure_is_from": "Alexandria"}, {"formula": "RhAs2", "space_group": "P2_1/c", "share_of_atoms": 0.1, "formation_energy_eV_per_atom": -0.568, "structure_is_from": "the Materials Project"}], "energy_above_that_mixture_meV_per_atom": 77}, "structure": {"cell": {"a": 4.385, "c": 9.814}, "sites": [["Sr", "2g", 0, 0.5, 0.2517], ["Rh", "1a", 0, 0, 0], ["Rh", "2g", 0, 0.5, 0.6145], ["Cu", "1b", 0.5, 0.5, 0], ["As", "1c", 0.5, 0.5, 0.5], ["As", "1d", 0, 0, 0.5], ["As", "2g", 0, 0.5, 0.871]], "relaxed_in": "r²SCAN", "before_relaxation": {"source": "a calculated one from the Alexandria database", "space_group": "P-4m2", "cell": {"a": 4.385, "c": 10.066}, "sites": [["Sr", "2g", 0, 0.5, 0.2508], ["Rh", "1a", 0, 0, 0], ["Rh", "2g", 0, 0.5, 0.6199], ["Cu", "1b", 0.5, 0.5, 0], ["As", "1c", 0.5, 0.5, 0.5], ["As", "1d", 0, 0, 0.5], ["As", "2g", 0, 0.5, 0.8699]]}}, "notes_on_the_results": {"notes": ["Through its 8 As, Sr shares faces with 4 Sr and 5 Rh, edges with 4 Sr, 2 Rh and 2 Cu, and corners with 4 Sr, 8 Rh and 4 Cu. Through its 4 As, Rh1 shares edges with 4 Sr and 4 Cu, and corners with 8 Sr and 8 Rh (Rh–As–Rh 120°). Through its 5 As, Rh2 shares faces with 5 Sr, edges with 4 Rh, and corners with 4 Sr, 6 Rh (Rh–As–Rh 120 to 126°) and 2 Cu. Through its 4 As, Cu shares edges with 4 Sr and 4 Rh, and corners with 8 Sr, 4 Rh and 4 Cu (Cu–As–Cu 120°).", "No lower state came from starting with parallel or opposed spins."]}, "run_times": {"relaxation_and_ground_state": ["The learned potential PET-MAD, first guess at the structure, which DFT may not use (10 atoms): 12 s on 4 vCPUs (Intel Xeon).", "r²SCAN single point, 9 runs (10 atoms): from 11 s (192 k-points, light settings) to 24 s (486 k-points) on 4 vCPUs (AMD EPYC), summing to 2.5 min.", "r²SCAN single point, 3 runs (20 atoms, spin-polarised, light settings): from 20 s (100 k-points) to 34 s (128 k-points) on 16 vCPUs (AMD EPYC), summing to 78 s.", "r²SCAN relaxation (10 atoms, 196 k-points, 5 steps): 27 s on 4 vCPUs (AMD EPYC).", "r²SCAN relaxation (10 atoms, 486 k-points, 4 steps): 13 s on 16 vCPUs (AMD EPYC).", "r²SCAN single point with band energies (10 atoms, 256 k-points, bands at 126 k-points): 20 s on 16 vCPUs (AMD EPYC).", "Together these used 42 vCPU-minutes."]}}